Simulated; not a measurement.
{"formula": "AgInS2", "space_group": "R-3m", "property": "point defect", "of": {"defect": "interstitial H"}, "method": {"name": "r²SCAN supercell at one k-point, searched from several starting structures in PBEsol, corrected for its size, and set against HSE06's band edges", "program": "VASP 6.6.1, with our DFT code for the band edges and the permittivity, and pydefect 0.10.1 for the correction", "known_error": "Hydrogen's levels were 0.07 eV from measured ones on average in eight semiconductors; formation energies were 0.5 eV off for Schottky and Frenkel pairs, nearly all in halides, and a like calculation of neutral oxygen vacancies was 0.8 eV off."}, "notes": ["H₂ is taken as no richer than at 1000 K and 1 bar, and all else is at 0 K. Steam and hydrogen's other gaseous compounds are counted only as solids at 0 K, so in a crystal that hydrogen reduces easily the true formation energy is higher.", "Only its likeliest places were calculated, so a lower one may have been missed. Only the nearest neighbours are listed, so longer bonds may be left out.", "The remaining notes are on the crystal's structure and ground state.", "The measured crystal that matches it was made under high pressure, and may be only metastable at normal pressure.", "A real form can lie above another if it is made at high pressure or temperature. DFT can also misrank two forms, as r²SCAN puts rutile above anatase, and hcp Co above bcc.", "r²SCAN puts Cu's and Ag's filled d levels too high, so such a compound's gap is typically 0.6 to 1.1 eV too narrow, and can close."], "values": {"host_band_gap_eV": 0.91, "stable_charges": [1, 0], "transition_levels": [{"charges": "+1/0", "above_valence_band_eV": 0.9, "below_conduction_band_eV": 0.01, "kind": "shallow donor"}], "formation_energy_with_fermi_level_at_valence_band_top_eV": {"+1": 0.62, "0": 1.51}, "formation_energy_with_fermi_level_in_mid_gap_eV": 1.07, "growth_for_these_energies": {"favours_the_defect": "most", "chemical_potentials_from_elements_at_0_K_eV": {"H": -0.71}, "in_equilibrium_with": ["H₂ gas at 1000 K and 1 bar"]}}, "structure": {"cell": {"a": 3.787, "c": 19.266}, "sites": [["Ag", "3a", 0, 0, 0], ["In", "3b", 0, 0, 0.5], ["S", "6c", 0, 0, 0.2442]], "relaxed_in": "r²SCAN", "starting_structure": "a calculated one from the Materials Project"}, "ground_state": {"method": "r²SCAN", "program": "our DFT code", "energy_above_hull_meV_per_atom": 44, "magnetic_order": "none"}, "notes_on_the_results": {"notes": ["Charges from +1 to −1 were calculated, in a supercell of 48 atoms whose images lie 10.2 Å apart. There, at one mean-value k-point, away from Γ, VASP relaxed eleven defect structures with PBEsol, and then, with r²SCAN, the best at each charge that the defect held. A relaxation stops, often at its first step in the second functional, once it is predicted to gain under 4 meV more in the first or 8 meV in the second, and that gain is counted. One that runs out of steps may have up to 50 meV left. The size correction (after Kumagai and Oba) uses a static permittivity of 17 to 28 by axis. Across a direct gap of only 0.43 eV that permittivity may be too large, and so the correction too small.", "Aligned by the mean electrostatic potential, HSE06's valence-band top lies 0.45 eV below r²SCAN's, and its conduction-band bottom 0.07 eV above r²SCAN's, whose gap is 0.38 eV with the supercell's settings. Unless it is said below, a deep level stays put while those edges move, so its depth changes by that edge's shift.", "The level (+1/0) is shallow: no deeper state of its electron was found by a search that began in PBEsol, and a hydrogen-like model with a calculated band mass of 0.43 free-electron masses binds it by roughly 0.01 eV.", "At a charge of +1, it has 1 S at 1.38 Å.", "The remaining notes are on the crystal's structure and ground state.", "The crystal lies 44 meV per atom above another structure of this formula, a measured one (COD 1509402) in space group I-42d."]}, "run_times": {"this_property": ["Our DFT code, r²SCAN single point (4 atoms, 108 k-points): 2 s on 4 vCPUs (AMD EPYC).", "Our DFT code, HSE06 single point with band energies (4 atoms, 196 k-points, bands at 2 k-points): 20 s on 16 vCPUs (AMD EPYC).", "Our DFT code, HSE06 single point (4 atoms, 196 k-points): 10 s on 16 vCPUs (AMD EPYC).", "Our DFT code, r²SCAN single point with band energies (4 atoms, 256 k-points, bands at 4 k-points): 3 s on 4 vCPUs (AMD EPYC).", "Our DFT code, r²SCAN DFPT Γ-point phonons, permittivity and Born charges with their ground state (4 atoms, 500 k-points, 2,916-point k-mesh for the density and further k-points of its own for the field's response): 32 s on 16 vCPUs (AMD EPYC).", "pydefect, finite-size charge corrections, 11 runs: 2 to 3 s each on 4 vCPUs, summing to 24 s.", "Its runs, timed or not, include those on the perfect crystal, and any on an element, but not those behind its hull of competing phases."]}}